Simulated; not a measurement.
{"material": "amorphous SiO₂/largely crystalline HfO₂ with an oxide layer of Ta, at 3.6×10¹⁴ cations/cm²", "family": "thinner and thicker dipole layers between amorphous silica and largely crystalline hafnia", "design": {"dopant": "Ta", "codopant": null, "share": 50, "cations": 4}, "added_cations_1e14_per_cm2": {"Ta": 3.63}, "method": "Learned potentials made this structure. NEP89 quenched the two films, and PET-MAD relaxed them, and then, with every mass set to 25 u, melted the middle of the stack at 5000 K, held it at 3200 K for 4.5 ps, cooled it to 1400 K in 9 ps and then to 100 K, and relaxed it. r²SCAN at 500 eV (PAW, Γ point, dipole correction) then relaxed it for up to 12 steps, towards 0.12 eV/Å. Atoms tagged 0 stayed where the potentials put them, and those tagged 2 moved as one body. The undoped stacks' and crystalline oxides' values were calculated beforehand in the DFT code, with the same PAW files. A threshold shift is the vacuum step of a blank, which is the same stack with a layer of HfO₂, less this stack's. The blank's layer has as many cations as this one. What HSE06 adds to the blank is taken from a blank with eight. No cell was tested for whether bonds still join the silica to the hafnia.", "check_against_measurements": "At this dose the method failed its check. With La, Al and Y, mean shifts from the blank were 0.165 V off, where predicting no shift gives 0.166, though the three came out in the measured order. From the stack with no layer, which wasn't the check's zero, they were 0.05 V off. The measured values were interpolated or scaled from other doses, and the other elements and quantities are unchecked at this one. Measured with Ta alone, in other stacks: about +0.1 V from a cap of unknown dose (Sato et al., VLSI Symposium 2008).", "limits": "There is no silicon channel, gate metal or fixed charge, and the layer was put at the interface by hand. The potentials have no explicit long-range electrostatics. PET-MAD's energies favour large dipoles more than r²SCAN's do, so it probably exaggerates differences between layers. The slab's free faces can set its gap. The melt's height is fixed by an assumed volume for each oxide, which the added thickness mostly repeats.", "note": "This is one small glass. Its step scatters from glass to glass by 0.6 to 1.2 V, depending on the layer, so only the mean of many is a prediction. A state's shares are as the DFT code divides it among the atoms, and another division would give other shares.", "zero_of_the_shifts": "The blank only adds HfO₂ to HfO₂, which should shift nothing, yet its vacuum step lies 0.21 ± 0.05 V from that of the stack with no layer, for an unknown cause. So the zero of these shifts is unsure by about that much, and those from the blank were mostly more negative than the measured ones.", "threshold_shift_of_all_cells_V": {"mean": -0.264, "standard_error": 0.068, "cells": 128, "mean_from_the_stack_with_no_layer": -0.051}, "r2SCAN": {"vacuum_step_hafnia_less_silica_eV": -1.115, "slab_gap_eV": 3.937, "highest_filled_state_shares": {"O": 0.95, "Si": 0.0, "Hf": 0.05, "Ta": 0.0}, "lowest_empty_state_shares": {"O": 0.36, "Si": 0.01, "Hf": 0.27, "Ta": 0.37}, "threshold_shift_V": -0.261, "largest_force_left_eV_per_angstrom": 0.099, "dopants": {"Ta": {"effective_coordination_number": 4.6, "oxygen_bond_angstrom": 1.91, "share_of_its_oxygens_on_Si": 0.28, "share_of_its_oxygens_on_Hf": 0.72}}, "Si_O_Si_bridges": 43, "oxygens_on_one_Si": 10, "O_O_bonds": 0}, "structure_from_the_learned_potentials": {"cell_angstrom": [10.5, 10.5, 28.0], "elements": "O O O O Si O O Si O O O Si O O Si O O Si O O O O O O O O O O Si O Si O Si O O Si O Si O O O O Si O Si O O Si O O Si Si Si O O Si O O O O O Si Si O Si Si O Si Si Si O O O O O O O O O O Hf Hf Hf Hf Hf O Hf O O Hf Hf O O O O O O O O Hf O O O Hf Hf O Hf O O Hf Hf O Hf O O Hf O O O O O O Hf O O Hf Hf Hf O O Hf Hf Hf O Hf O O O O O O O O O O O O Ta Ta O O Ta O O O O O Ta", "tags": "01000010101100001000110010110110011101110110101010101000111111100011011021212121222121112212122222112212122111122221211112211211211122221111122111111111111111", "positions_angstrom": [[1.927, 1.31, 7.567], [8.847, 8.603, 13.838], [3.949, 4.829, 5.795], [0.362, 1.265, 5.446], [1.901, 1.433, 5.934], [4.692, 8.739, 5.311], [5.376, 4.785, 14.813], [2.369, 4.428, 5.925], [0.814, 0.208, 9.872], [0.579, 6.617, 7.369], [9.859, 5.547, 13.99], [6.169, 3.661, 13.986], [9.398, 4.539, 7.146], [5.057, 4.369, 7.996], [8.849, 8.543, 5.991], [2.846, 0.21, 5.419], [0.969, 9.074, 12.05], [0.757, 1.27, 8.683], [10.086, 7.746, 5.27], [2.122, 8.178, 5.79], [8.865, 0.718, 13.779], [8.914, 6.073, 9.054], [7.41, 8.107, 5.358], [7.438, 3.297, 8.372], [5.229, 2.896, 10.046], [5.612, 6.641, 6.605], [4.691, 7.934, 9.532], [3.1, 7.399, 12.043], [5.364, 5.053, 6.565], [0.099, 3.992, 11.884], [5.076, 2.461, 11.598], [6.166, 9.104, 7.429], [8.04, 3.655, 6.894], [2.415, 3.902, 11.076], [0.558, 5.139, 9.486], [9.02, 7.72, 9.068], [9.86, 1.13, 7.878], [0.985, 9.229, 10.432], [6.03, 1.188, 11.777], [0.635, 2.623, 9.551], [2.357, 2.89, 5.372], [10.327, 8.335, 9.755], [7.839, 6.1, 10.303], [6.804, 4.389, 6.084], [0.976, 3.922, 10.419], [1.598, 4.3, 7.381], [4.744, 9.3, 11.736], [5.981, 8.136, 6.122], [7.412, 9.694, 11.878], [1.528, 5.65, 5.171], [6.002, 10.191, 11.196], [9.491, 1.085, 6.291], [6.099, 3.893, 9.134], [8.904, 10.156, 5.839], [3.611, 9.394, 7.617], [0.962, 7.053, 5.852], [5.651, 3.696, 12.47], [0.681, 6.518, 12.092], [7.696, 7.742, 10.083], [2.499, 8.863, 10.04], [6.573, 5.166, 10.043], [7.99, 9.904, 13.4], [3.787, 8.307, 10.862], [8.875, 8.168, 7.565], [4.966, 9.235, 8.508], [0.256, 5.11, 7.884], [8.587, 5.723, 11.677], [10.0, 5.467, 12.412], [3.306, 9.262, 6.018], [1.606, 7.703, 12.692], [5.654, 10.301, 9.575], [8.444, 2.309, 6.071], [2.484, 6.494, 22.767], [4.212, 4.477, 17.285], [2.48, 1.245, 22.77], [5.993, 10.33, 19.117], [5.982, 8.934, 22.826], [9.061, 2.578, 18.836], [4.229, 1.284, 20.816], [5.239, 9.516, 16.421], [9.482, 5.123, 21.296], [4.232, 2.537, 22.4], [0.733, 7.786, 22.398], [10.268, 1.221, 15.103], [7.731, 7.787, 22.398], [1.175, 1.658, 13.852], [0.627, 5.949, 18.216], [9.533, 10.352, 19.068], [7.731, 1.287, 20.815], [0.732, 2.536, 22.399], [0.709, 2.561, 18.787], [2.483, 8.935, 22.829], [2.257, 6.07, 16.578], [0.734, 4.008, 21.01], [0.728, 1.286, 20.814], [2.482, 3.686, 22.828], [9.481, 6.491, 22.768], [7.729, 6.536, 20.813], [2.346, 10.315, 19.168], [2.536, 8.05, 16.108], [5.98, 6.493, 22.768], [9.482, 3.682, 22.821], [0.806, 7.969, 17.443], [2.484, 10.373, 21.301], [0.731, 9.969, 17.891], [5.982, 1.244, 22.77], [5.982, 5.123, 21.297], [4.681, 1.406, 17.221], [9.422, 5.296, 19.191], [4.108, 10.05, 18.182], [4.522, 2.973, 18.642], [7.732, 9.26, 21.01], [5.982, 10.373, 21.3], [9.483, 8.931, 22.821], [5.983, 3.685, 22.825], [7.772, 0.896, 18.729], [4.23, 6.534, 20.811], [4.318, 7.112, 15.432], [7.886, 8.693, 16.748], [2.68, 2.61, 19.061], [7.579, 1.027, 16.676], [4.232, 4.008, 21.01], [4.232, 7.785, 22.398], [6.497, 2.512, 18.854], [6.642, 10.011, 14.4], [7.732, 2.537, 22.398], [9.383, 7.987, 15.64], [7.766, 4.16, 18.717], [4.232, 9.258, 21.011], [2.475, 5.547, 19.201], [2.166, 3.053, 12.902], [4.274, 6.271, 18.72], [9.484, 10.373, 21.298], [0.736, 9.259, 21.011], [2.482, 5.122, 21.298], [7.732, 4.009, 21.009], [3.688, 8.048, 18.077], [6.002, 6.835, 17.647], [5.784, 4.876, 19.243], [7.54, 6.68, 15.211], [0.77, 4.107, 17.685], [9.482, 1.241, 22.771], [0.731, 6.534, 20.813], [0.599, 1.367, 17.211], [2.553, 9.933, 16.683], [9.789, 3.116, 15.548], [5.744, 2.224, 14.683], [8.852, 4.683, 15.44], [6.026, 0.726, 15.78], [2.709, 4.319, 14.326], [1.637, 7.854, 14.31], [3.72, 5.234, 15.595], [10.3, 9.808, 15.954], [3.677, 2.013, 12.272], [7.578, 4.367, 16.816], [9.79, 6.124, 16.506], [7.72, 3.961, 14.056], [6.349, 7.75, 16.15]]}, "structure_after_r2SCAN": {"cell_angstrom": [10.5, 10.5, 28.0], "elements": "O O O O Si O O Si O O O Si O O Si O O Si O O O O O O O O O O Si O Si O Si O O Si O Si O O O O Si O Si O O Si O O Si Si Si O O Si O O O O O Si Si O Si Si O Si Si Si O O O O O O O O O O Hf Hf Hf Hf Hf O Hf O O Hf Hf O O O O O O O O Hf O O O Hf Hf O Hf O O Hf Hf O Hf O O Hf O O O O O O Hf O O Hf Hf Hf O O Hf Hf Hf O Hf O O O O O O O O O O O O Ta Ta O O Ta O O O O O Ta", "tags": "01000010101100001000110010110110011101110110101010101000111111100011011021212121222121112212122222112212122111122221211112211211211122221111122111111111111111", "positions_angstrom": [[1.927, 1.31, 7.567], [8.785, 8.353, 13.714], [3.949, 4.829, 5.795], [0.362, 1.265, 5.446], [1.901, 1.433, 5.934], [4.692, 8.739, 5.311], [5.376, 4.503, 14.861], [2.369, 4.428, 5.925], [0.833, 0.199, 9.869], [0.579, 6.617, 7.369], [9.81, 5.457, 13.97], [6.114, 3.423, 13.929], [9.398, 4.539, 7.146], [5.057, 4.369, 7.996], [8.849, 8.543, 5.991], [2.846, 0.21, 5.419], [0.961, 9.014, 12.034], [0.757, 1.27, 8.683], [10.086, 7.746, 5.27], [2.122, 8.178, 5.79], [8.778, 0.476, 13.77], [8.911, 6.051, 9.049], [7.41, 8.107, 5.358], [7.438, 3.297, 8.372], [5.221, 2.821, 9.992], [5.612, 6.641, 6.605], [4.681, 7.919, 9.51], [3.062, 7.322, 11.988], [5.364, 5.053, 6.565], [0.064, 3.922, 11.848], [4.994, 2.351, 11.522], [6.166, 9.104, 7.429], [8.04, 3.655, 6.894], [2.405, 3.871, 11.086], [0.572, 5.143, 9.483], [8.98, 7.702, 9.066], [9.86, 1.13, 7.878], [0.957, 9.207, 10.417], [6.007, 1.131, 11.767], [0.632, 2.623, 9.539], [2.357, 2.89, 5.372], [10.261, 8.348, 9.766], [7.815, 6.058, 10.285], [6.804, 4.389, 6.084], [0.979, 3.919, 10.406], [1.598, 4.3, 7.381], [4.664, 9.27, 11.711], [5.981, 8.136, 6.122], [7.342, 9.581, 11.831], [1.528, 5.65, 5.171], [5.948, 10.135, 11.189], [9.491, 1.085, 6.291], [6.086, 3.86, 9.127], [8.904, 10.156, 5.839], [3.611, 9.394, 7.617], [0.962, 7.053, 5.852], [5.475, 3.576, 12.461], [0.62, 6.447, 12.027], [7.641, 7.691, 10.054], [2.446, 8.783, 9.993], [6.547, 5.119, 10.055], [7.916, 9.667, 13.359], [3.741, 8.254, 10.821], [8.875, 8.168, 7.565], [4.966, 9.235, 8.508], [0.256, 5.11, 7.884], [8.551, 5.663, 11.656], [9.961, 5.391, 12.385], [3.306, 9.262, 6.018], [1.566, 7.608, 12.631], [5.617, 10.299, 9.574], [8.444, 2.309, 6.071], [2.374, 6.15, 22.658], [4.099, 4.154, 17.194], [2.37, 0.901, 22.661], [5.894, 10.017, 19.023], [5.871, 8.591, 22.717], [8.948, 2.258, 18.718], [4.119, 0.941, 20.707], [5.143, 9.217, 16.342], [9.372, 4.779, 21.187], [4.122, 2.194, 22.291], [0.623, 7.443, 22.288], [10.236, 0.948, 15.034], [7.62, 7.444, 22.288], [1.11, 1.42, 13.752], [0.533, 5.651, 18.127], [9.419, 10.026, 18.966], [7.621, 0.943, 20.706], [0.622, 2.193, 22.289], [0.609, 2.282, 18.687], [2.372, 8.591, 22.72], [2.267, 5.816, 16.563], [0.623, 3.665, 20.9], [0.618, 0.942, 20.705], [2.372, 3.342, 22.718], [9.37, 6.148, 22.659], [7.619, 6.193, 20.704], [2.228, 9.971, 19.075], [2.489, 7.797, 16.036], [5.87, 6.15, 22.659], [9.372, 3.339, 22.712], [0.747, 7.673, 17.353], [2.374, 10.029, 21.192], [0.611, 9.662, 17.802], [5.871, 0.901, 22.661], [5.872, 4.78, 21.188], [4.588, 1.114, 17.12], [9.328, 4.954, 19.087], [4.002, 9.77, 18.11], [4.417, 2.683, 18.549], [7.621, 8.916, 20.901], [5.872, 10.03, 21.191], [9.372, 8.588, 22.712], [5.872, 3.341, 22.715], [7.667, 0.585, 18.628], [4.12, 6.191, 20.702], [4.23, 6.849, 15.269], [7.823, 8.368, 16.641], [2.577, 2.253, 18.951], [7.451, 0.727, 16.586], [4.121, 3.664, 20.901], [4.121, 7.442, 22.289], [6.386, 2.203, 18.76], [6.561, 9.68, 14.346], [7.622, 2.194, 22.289], [9.318, 7.672, 15.499], [7.66, 3.847, 18.61], [4.122, 8.914, 20.902], [2.376, 5.208, 19.111], [2.092, 2.833, 12.812], [4.15, 5.965, 18.595], [9.373, 10.029, 21.189], [0.626, 8.916, 20.902], [2.372, 4.779, 21.188], [7.621, 3.666, 20.9], [3.618, 7.775, 18.005], [5.868, 6.505, 17.461], [5.674, 4.58, 19.129], [7.48, 6.407, 15.071], [0.688, 3.815, 17.572], [9.372, 0.897, 22.661], [0.621, 6.19, 20.704], [0.494, 1.073, 17.115], [2.47, 9.675, 16.595], [9.74, 2.864, 15.404], [5.728, 1.954, 14.566], [8.785, 4.421, 15.333], [5.904, 0.446, 15.687], [2.663, 4.055, 14.248], [1.558, 7.659, 14.25], [3.676, 4.967, 15.505], [10.21, 9.51, 15.859], [3.577, 1.814, 12.088], [7.532, 4.072, 16.705], [9.702, 5.834, 16.456], [7.673, 3.732, 13.911], [6.274, 7.477, 16.009]]}, "run_times": ["melt and quench of 2 cells with the learned potential PET-MAD, 64 runs (158 atoms): 1,997 to 5,531 s each on 4 vCPUs (AMD EPYC, Intel Xeon).", "r²SCAN relaxation, 128 runs (158 atoms): 118 to 1,079 s each on 16 vCPUs (AMD EPYC, Intel Xeon).", "HSE06 single point, 4 runs (158 atoms): 459 to 984 s each on 16 vCPUs (AMD EPYC, Intel Xeon)."]}